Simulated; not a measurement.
{"formula": "Ba3GeO", "space_group": "I4/mcm", "property": "surface energy and band edges", "of": {"face": "(1 0 1)", "termination": "half a plane of BaGe, with Ba at 0.32 Å beneath it as cut"}, "method": {"name": "r²SCAN+rVV10 on a slab, with HSE06 for the band edges that are marked so", "program": "dft", "known_error": "In our tests on ten faces, ionisation energies were on average 0.4 eV off in HSE06 and 0.8 in r²SCAN, and up to 1.1 and 1.7 too low (MgO), and seven faces' affinities 0.3 and 0.4 eV off on average, and up to 0.9 and 1.2; the surface energy is untested."}, "notes": ["The band edges given are the crystal's own.", "The surface stress is rough: in our test on one face of a metal, it went from 0.8 to 1.9 N/m with the mesh and the thickness.", "The cut leaves half of one plane on each side, and a face that ends in a whole plane can have very different values.", "The slab is bare and stoichiometric. A learned potential (PET-OMat) chose its cut and starting positions, from which r²SCAN+rVV10 relaxed it, with its middle held. A reconstruction may have been missed."], "caution": "Some of these results are doubtful; see the notes after them.", "structure": {"cell": {"a": 7.524, "c": 10.747}, "sites": [["Ba", "4a", 0, 0, 0.25], ["Ba", "8h", 0.1987, 0.6987, 0], ["Ge", "4b", 0, 0.5, 0.25], ["O", "4c", 0, 0, 0]], "relaxed_in": "r²SCAN+rVV10", "starting_structure": "a calculated one from the Open Quantum Materials Database", "slab": {"atoms": 80, "thickness_A": 24.7, "surface_cell": {"a": 7.52, "b": 13.12, "gamma": 90.0}}}, "values": {"surface_energy_J_per_m2": 0.7, "ionisation_energy_eV": 2.15, "electron_affinity_eV": 1.98, "ionisation_energy_hse06_eV": 2.05, "electron_affinity_hse06_eV": 1.73, "work_function_eV": 2.27, "gap_at_face_eV": 0.0, "tensile_surface_stress_averaged_over_directions_N_per_m": 0.5, "outer_atoms_move_out_from_slab_middle_A": {"Ba": -0.41, "Ge": -0.5}}, "ground_state": {"method": "r²SCAN+rVV10", "program": "dft", "energy_above_hull_meV_per_atom": 9, "magnetic_order": "none"}, "notes_on_the_results": {"notes": ["Those differ slightly, which adds to the error of any difference between the runs, and can by itself fail a check.", "Relaxing moves Ba atoms by up to 2.1 Å, so the values are of a face that has rearranged, and may no longer end as it was cut.", "The face has states of its own at the Fermi level. Moments or a larger reconstruction could open a gap and lower the energy.", "In the slab's middle the Fermi level lies 0.1 eV under the crystal's gap. In a thick crystal, charge would pass between the face and the inside and bend the bands, so the ionisation energy and the affinity may be too low by about as much.", "HSE06 was run on a mesh that is coarse for a slab with no gap, so its band edges are less sure.", "The cut breaks 8.1 Ba–Ge (3.42 to 3.76 Å) and 6.1 Ba–O (2.69 to 2.72 Å) bonds per nm², besides 8.1 Ba–Ge (4.18 Å) contacts, for the two new faces together.", "The remaining notes are on the crystal's structure and ground state.", "The crystal lies 9 meV per atom above another structure of this formula, one from the Materials Project in space group Pnma.", "In r²SCAN+rVV10, a gap as narrow as this crystal's is often half the real one, or less."]}, "run_times": {"this_property": ["The learned potential PET-OMat, first guess at the structure, which DFT may not use (10 atoms): 10 s on 4 vCPUs (AMD EPYC).", "The learned potential PET-OMat, screening and relaxations of candidate slabs, 3 runs (at most 128 atoms): from 45 s (1 face) to 7.2 min (12 faces) on 16 vCPUs, summing to 10 min.", "r²SCAN+rVV10 relaxation in a fixed cell, 8 runs (cell with vacuum): from 23 s (30 atoms, 9 k-points, 6 steps) to 2.6 min (80 atoms, 15 k-points, 4 steps) on 16 vCPUs (AMD EPYC), summing to 8.9 min.", "r²SCAN+rVV10 single point, 11 runs: from 16 s (30 atoms, 12 k-points, cell with vacuum) to 4.7 min (80 atoms, 40 k-points, cell with vacuum) on 16 vCPUs (AMD EPYC), summing to 12 min.", "r²SCAN+rVV10 single point, 3 runs: from 17 s (10 atoms, 112 k-points) to 38 s (30 atoms, 6 k-points, cell with vacuum) on 4 vCPUs (AMD EPYC), summing to 73 s.", "r²SCAN+rVV10 single point with band energies (50 atoms, 12 k-points, bands at 14 k-points, cell with vacuum): 58 s on 16 vCPUs (AMD EPYC).", "r²SCAN+rVV10 single point with band energies (10 atoms, 75 k-points, bands at 1 k-point): 9 s on 4 vCPUs (AMD EPYC).", "HSE06 single point with band energies, 2 runs (10 atoms, 75 k-points): 22 s (bands at 1 k-point) and 29 s (bands at 3 k-points) on 16 vCPUs (AMD EPYC).", "HSE06 single point, 2 runs (6 k-points, cell with vacuum): 84 s (30 atoms) and 7.5 min (60 atoms) on 16 vCPUs (AMD EPYC).", "r²SCAN+rVV10 single point, 2 runs (30 atoms, cell with vacuum): 50 s (9 k-points) and 4.0 min (64 k-points) on 16 vCPUs (AMD EPYC).", "HSE06 single point (30 atoms, 9 k-points, cell with vacuum): 21 min on 16 vCPUs (AMD EPYC).", "Together these used 18 vCPU-hours.", "These runs were for 4 cuts of its faces together."]}}